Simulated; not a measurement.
{"property": "core-level binding energies and their shifts (XPS)", "surface": "bare TiN(100)", "species": "What this step leaves on the surface.", "step": "Further dissociation, on bare TiN(100): first HfCl₄ dissociates at its bond to Cl; and in this step the fragment gives Cl to the face", "equation": "HfCl₃* → HfCl₂* + Cl*", "notation": "A star marks what is bound to the surface.", "molecules": ["HfCl₄, hafnium tetrachloride"], "structure_from": "r²SCAN+rVV10 in our DFT code relaxed it, after a search with a learned potential. In that functional the step's energy is +0.72 eV, where a negative one is downhill. That doesn't show that the step occurs, and the product may have lower forms.", "series": ["Core levels after a step on several surfaces: first HfCl₄ dissociates at its bond to Cl; and in this step the fragment gives Cl to the face, changing the surface", "Core levels after a step on bare TiN(100): first MCl₄ dissociates at its bond to Cl; and in this step the fragment gives Cl to the face, changing the central atom M", "Core levels after a step on bare TiN(100): first HfL₄ dissociates at its bond to L; and in this step the fragment gives L to the face, changing the ligand L", "Core levels after a step on bare TiN(100): HfCl₄ loses one Cl after another, the first as it arrives from the gas, changing the number of ligands already lost"], "slab": "The slab was cut from the bulk crystal, with 4 atomic layers. The lowest 2 are held at the bulk's places. Here its cell has 52 Ti, 52 N, Hf and 4 Cl in all, on 1.16 nm², which makes 0.86 of the added species per nm².", "definition": "A binding energy is the energy that takes one electron out of that atom's core shell, with the other electrons relaxed and the nuclei held, as in the main line of an X-ray photoelectron spectrum (XPS). It counts from the Fermi level. For a shift from a gas, the clean face's work function is added. A shift is this line less the other, so that a positive one is a higher binding energy. Its initial-state part is the change in the depth of the shell's Kohn–Sham level without a hole, and its final-state part is the rest, which is negative where the hole is better screened. Satellites, multiplets and vibrations are left out.", "method": "Plane-wave PAW DFT in VASP 6.6.1, in r²SCAN, RPBE and PBEsol, all on that one structure, with a cutoff of 450 eV, real-space projectors, Gaussian smearing of 0.15 eV, a Γ-centred 3×3 mesh, and the Coulomb kernel cut off across the vacuum. The PAW files are Ti_sv, N_GW, Hf_sv_GW and Cl_GW. Each energy is the difference of two self-consistent total energies, with and without the hole (ΔSCF). The hole is spherical and has no spin, and the rest of the core is frozen. The runs have no spin. The electron goes to the Fermi level. Our own classical correction, for a charge and its mirror image with the calculated dipole, takes out the repulsion of the hole's periodic images. Charges are Bader's, from critic2, and count the hole's own. They're only a rough guide to a shift, since a hole makes its atom's basin swell, and the border between two atoms of one element moves easily. So a species' gain of Bader electrons overstates what the hole draws from the slab, most of all where its atom is bonded to the surface. A bond here is a distance within about 0.4 Å of the sum of two covalent radii.", "scale": "The calculation gives only differences, so each functional is made to match one measured line of each element, which no shift depends on: Hf 4f7/2 at 14.2 eV from the Fermi level in hafnium (as given by the X-Ray Data Booklet); Cl 2p3/2 at 207.39 eV in HCl gas (as given by Beach, 1985); Ti 2p3/2 at 453.8 eV from the Fermi level in titanium (as given by the X-Ray Data Booklet); N 1s at 405.52 eV in NH3 gas (as given by Jana and Herbert, 2023).", "known_errors": "Our lab check was on faces of metals, clean and with atoms or small molecules. r²SCAN missed 19 measured shifts of the substrate's own top atoms by 0.07 eV on average, or 20% of their mean size (RPBE by 0.06 eV and PBEsol by 0.06 eV), and by 0.1 at most, and had the right sign in 15 of the 15 of 0.2 eV or more. It missed 34 binding energies by 0.20 eV on average, or 0.05% (RPBE by 0.26 eV and PBEsol by 0.27 eV), and by 0.7 at most. In a change of those from one species or surface to another it missed by 0.29 eV, or 23% of the changes' mean size. That met our own marks. It had no case like this one, with such a species on this sort of substrate, so these values' errors may be larger. A transition metal's own line in a compound is less sure: r²SCAN missed 6 measured shifts of Ti, Cr, Fe and Co between gases by 0.45 eV on average, or 18% (HSE06 by 0.30 eV). The scale of Hf and Ti is set in a metallic crystal, and carries over to other materials less well. On such scales r²SCAN's binding energies of gases were off from measurements by -0.1 to +0.1 eV for Sn, -1.2 to -0.3 eV for Ti, -1.1 to -0.3 eV for Cr, +0.3 to +0.4 eV for Fe and +0.2 to +0.9 eV for Co (at most 0.3%), and no other element was tested. A distance between such a line and another element's has that error too, and shifts between like compounds should be surer. On the molecules by which we chose the PAW files, r²SCAN's shifts differed on average from those of all-electron PySCF, whose whole core relaxes, by 0.04 eV for Hf (2%; 3 molecules; 0.25 eV in the final-state part alone), 0.09 eV for Cl (3%; 7 molecules; 0.03 eV in the final-state part alone), 0.09 eV for Ti (3%; 3 molecules; 0.10 eV in the final-state part alone) and 0.04 eV for N (1%; 8 molecules; 0.02 eV in the final-state part alone). In tests on Al, Cu or Ru, a line moved by 0.02 eV on average and 0.07 at most with the holes twice as far apart, at the same coverage (6 holes, in PBEsol); by 0.01 eV on average and 0.02 at most with a finer k-mesh (6 holes, in PBEsol); by 0.04 eV on average and 0.14 at most with a cutoff of 600 eV and exact projectors (6 holes, in r²SCAN). At the top of a tall species the holes' distance moved one by 0.11 eV. No thicker slab of a metal was tested. No shift of a surface species from a free molecule was checked against measurements, and such a one also has the error of the face's vacuum level. The lines are for this coverage, and include the field of the species in the other cells. In three PBEsol tests outside metals, a quarter of the coverage moved a line by 0.14 to 0.37 eV, or 14 to 27% of the species' change to the vacuum level. A line also depends on its structure: bonds 0.02 Å shorter moved one molecule's Hf 4f by 0.22 eV.", "substrate": {"about": "Its own lines are of a hole in a supercell of 128 atoms of the bulk crystal, at the slab's calculated lattice. The scales' crystals have lattices of their own, so even a pure metal's line can differ a little from the one that sets its scale.", "binding_energy_eV": {"Ti 2p3/2": {"r²SCAN": 454.73, "RPBE": 454.75, "PBEsol": 454.76}, "N 1s": {"r²SCAN": 397.22, "RPBE": 397.22, "PBEsol": 397.43}}, "clean_face's_work_function_eV": {"r²SCAN": 2.71, "RPBE": 2.63, "PBEsol": 2.91}, "work_function_with_the_species_in_r²SCAN_eV": 4.43}, "lines": [{"line": "Hf 4f7/2", "atom": "Hf1", "which_is": "Hf in Cl2Hf, bonded to 2 Cl, and to N of the surface", "atoms_like_it_with_itself": 1, "bond_lengths_ang": {"Cl": [2.4, 2.4], "surface N": [1.99]}, "height_over_the_clean_face's_outermost_heavy_atom_ang": 2.0, "binding_energy_eV": {"r²SCAN": 15.14, "RPBE": 15.07, "PBEsol": 15.04}, "shifts": [{"from": "free HfCl4's Hf bonded to 4 Cl", "eV": {"r²SCAN": -6.42, "RPBE": -6.22, "PBEsol": -5.95}, "initial-state_part_in_r²SCAN_eV": -3.22, "final-state_part_in_r²SCAN_eV": -3.2}], "in_r²SCAN": {"bader_charge_without_and_with_the_hole_e": [1.4, 1.15], "species'_gain_of_bader_electrons_with_the_hole": 1.16, "correction_for_the_hole's_images_already_included_eV": 0.0}}, {"line": "Cl 2p3/2", "atom": "Cl2", "which_is": "Cl, bonded to Ti of the surface", "atoms_like_it_with_itself": 2, "bond_lengths_ang": {"surface Ti": [2.31]}, "height_over_the_clean_face's_outermost_heavy_atom_ang": 2.4, "binding_energy_eV": {"r²SCAN": 197.94, "RPBE": 197.93, "PBEsol": 197.91}, "shifts": [{"from": "free HfCl4's Cl bonded to Hf", "eV": {"r²SCAN": -5.48, "RPBE": -5.47, "PBEsol": -5.33}, "initial-state_part_in_r²SCAN_eV": -3.17, "final-state_part_in_r²SCAN_eV": -2.31}], "in_r²SCAN": {"bader_charge_without_and_with_the_hole_e": [-0.67, -0.01], "species'_gain_of_bader_electrons_with_the_hole": 0.5, "correction_for_the_hole's_images_already_included_eV": -0.03}}, {"line": "Cl 2p3/2", "atom": "Cl3", "which_is": "Cl in Cl2Hf, bonded to Hf, and to Ti of the surface", "atoms_like_it_with_itself": 2, "bond_lengths_ang": {"Hf": [2.4], "surface Ti": [2.65]}, "height_over_the_clean_face's_outermost_heavy_atom_ang": 2.6, "binding_energy_eV": {"r²SCAN": 199.64, "RPBE": 199.59, "PBEsol": 199.58}, "shifts": [{"from": "free HfCl4's Cl bonded to Hf", "eV": {"r²SCAN": -3.78, "RPBE": -3.81, "PBEsol": -3.66}, "initial-state_part_in_r²SCAN_eV": -1.58, "final-state_part_in_r²SCAN_eV": -2.2}], "in_r²SCAN": {"bader_charge_without_and_with_the_hole_e": [-0.69, -0.04], "species'_gain_of_bader_electrons_with_the_hole": 0.68, "correction_for_the_hole's_images_already_included_eV": -0.02}}, {"line": "Ti 2p3/2", "atom": "Ti4", "which_is": "surface Ti bonded to 5 N, and to Cl of the species", "atoms_like_it_with_itself": 2, "bond_lengths_ang": {"N": [2.04, 2.07, 2.13, 2.13, 2.23], "species Cl": [2.65]}, "height_over_the_clean_face's_outermost_heavy_atom_ang": -0.1, "binding_energy_eV": {"r²SCAN": 454.79, "RPBE": 454.79, "PBEsol": 454.79}, "shifts": [{"from": "the substrate's own line", "eV": {"r²SCAN": 0.06, "RPBE": 0.04, "PBEsol": 0.04}, "initial-state_part_in_r²SCAN_eV": 0.12, "final-state_part_in_r²SCAN_eV": -0.06}], "in_r²SCAN": {"bader_charge_without_and_with_the_hole_e": [1.8, 1.43], "correction_for_the_hole's_images_already_included_eV": 0.0}}, {"line": "Ti 2p3/2", "atom": "Ti5", "which_is": "surface Ti bonded to 5 N, and to Cl of the species", "atoms_like_it_with_itself": 2, "bond_lengths_ang": {"N": [2.1, 2.12, 2.12, 2.16, 2.22], "species Cl": [2.31]}, "height_over_the_clean_face's_outermost_heavy_atom_ang": 0.1, "binding_energy_eV": {"r²SCAN": 455.31, "RPBE": 455.24, "PBEsol": 455.23}, "shifts": [{"from": "the substrate's own line", "eV": {"r²SCAN": 0.58, "RPBE": 0.49, "PBEsol": 0.47}, "initial-state_part_in_r²SCAN_eV": 0.64, "final-state_part_in_r²SCAN_eV": -0.06}], "in_r²SCAN": {"bader_charge_without_and_with_the_hole_e": [1.94, 1.56], "correction_for_the_hole's_images_already_included_eV": 0.0}}, {"line": "N 1s", "atom": "N6", "which_is": "surface N bonded to 5 Ti, and to Hf of the species", "atoms_like_it_with_itself": 1, "bond_lengths_ang": {"Ti": [2.05, 2.21, 2.21, 2.22, 2.23], "species Hf": [1.99]}, "height_over_the_clean_face's_outermost_heavy_atom_ang": 0.0, "binding_energy_eV": {"r²SCAN": 397.4, "RPBE": 397.4, "PBEsol": 397.61}, "shifts": [{"from": "the substrate's own line", "eV": {"r²SCAN": 0.18, "RPBE": 0.18, "PBEsol": 0.18}, "initial-state_part_in_r²SCAN_eV": 0.03, "final-state_part_in_r²SCAN_eV": 0.15}], "in_r²SCAN": {"bader_charge_without_and_with_the_hole_e": [-1.84, -1.51], "correction_for_the_hole's_images_already_included_eV": 0.0}}], "agreement_of_the_functionals": {"shifts_whose_sign_they_agree_on": 5, "shifts_whose_sign_they_disagree_on": 0, "other_shifts_within_0.1_eV_of_zero_in_one_or_more": 1, "their_mean_span": "0.15 eV, or 6% of the shifts' mean size"}, "clean_face's_top_atoms'_binding_energies_in_r²SCAN_eV": ["N bonded to 5 Ti, 0.0 Å deep: 396.83", "Ti bonded to 5 N, 0.2 Å deep: 454.80", "N bonded to 6 Ti, 2.2 Å deep: 397.44", "Ti bonded to 6 N, 2.2 Å deep: 454.55"], "structure": {"about": "In Å, with z along the outward normal. The atoms with lines are numbered, and the rest of the species and the slab's nearest atoms follow.", "cell_ang": [[10.77, 0.0, 0.0], [0.0, 10.77, 0.0], [0.0, 0.0, 19.0]], "atoms": ["Hf1 0.00 0.00 0.00", "Cl2 -3.73 -2.94 0.39", "Cl3 -0.45 2.29 0.55", "Ti4 0.44 -2.18 -2.09", "Ti5 3.73 2.93 -1.93", "N6 0.00 0.00 -1.99", "Cl 0.46 -2.29 0.55", "Cl 3.73 2.94 0.39", "N 0.84 -4.17 -2.05", "Ti 0.00 0.00 -4.04", "N 0.41 -2.06 -4.16", "N 3.32 4.99 -2.08", "N 1.67 2.50 -2.09", "N 5.81 3.32 -2.08", "N -1.66 -2.50 -2.10", "N 2.51 -1.67 -2.06", "N 4.16 0.82 -2.06", "Ti -2.17 -0.43 -2.08", "Ti 2.17 0.43 -2.08", "N 3.73 2.90 -4.15", "Ti -0.44 2.18 -2.09", "Ti -3.73 -2.93 -1.93", "Ti 0.82 -4.12 -4.18", "Ti 2.91 -3.73 -2.19", "Ti -1.26 -4.58 -2.18", "Ti 2.47 -1.64 -4.19", "Ti 5.39 5.38 -2.18", "Ti -1.67 -2.46 -4.18", "Ti 6.19 1.27 -2.17", "Ti 1.26 4.58 -2.18", "N -2.07 -0.41 -4.15", "N 2.07 0.41 -4.15"]}, "run_times": ["the ground state of a slab in VASP, in PBEsol and then RPBE and then r²SCAN (109 atoms): 3,384 s on 16 vCPUs (Intel Xeon).", "a core hole of a slab in VASP, in PBEsol and then RPBE and then r²SCAN, 6 runs (109 atoms): 2,080 to 4,027 s each on 16 vCPUs (AMD EPYC, Intel Xeon)."]}